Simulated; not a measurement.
{"formula": "CsCd2NpBr8", "space_group": "P-3", "property": "band gap", "method": {"name": "HSE06, without phonons or spin–orbit coupling", "program": "dft", "known_error": "We have no test on such magnets, and in our tests on four magnetic dioxides of actinides HSE06 missed the measured gap by 0.3 eV on average."}, "notes": ["Spin–orbit coupling, which is left out, splits a partly filled f shell, and may change this gap markedly.", "The remaining notes are on the crystal's structure and ground state.", "A partly filled 5f shell has several states in r²SCAN, and a calculation can end in one that is up to 0.1 eV per atom above the lowest, with another gap and another ranking of the magnetic orders.", "The ground state's moments on neptunium are the spins alone, without the orbital moments that spin–orbit coupling brings. The real moments on neptunium, and their order, may be quite different, or they may vanish.", "r²SCAN puts the filled 5f levels of neptunium too high and the empty ones too low, so the real gap may be much wider than r²SCAN's, as it was by 1.5 to 2 eV in our tests of three dioxides.", "r²SCAN+rVV10 can choose the wrong magnetic order, or give one to a crystal that really has none."], "caution": "The crystal's structure or ground state is in some doubt; see the notes after the results.", "values": {"band_gap_eV": 3.37, "gap_type": "direct", "valence_top_at": "Γ", "conduction_bottom_at": "Γ", "least_direct_gap_eV": 3.37, "band_gap_with_spin_orbit_eV": null}, "structure": {"cell": {"a": 6.904, "c": 10.199}, "sites": [["Cs", "1a", 0, 0, 0], ["Cd", "2d", "1/3", "2/3", 0.2332], ["Np", "1b", 0, 0, 0.5], ["Br", "2d", "1/3", "2/3", -0.0139], ["Br", "6g", 0.0284, 0.3439, 0.6733]], "relaxed_in": "r²SCAN+rVV10", "starting_structure": "a calculated one from the Alexandria database"}, "ground_state": {"method": "r²SCAN+rVV10", "program": "dft", "energy_above_hull_meV_per_atom": 90, "band_gap_eV": 1.89, "band_gap_with_spin_orbit_eV": 1.86, "magnetic_order": "ferromagnetic", "kind_of_order_is_decided_in_this_method": false}, "notes_on_the_results": {"notes": ["Both edges belong to the majority spin.", "HSE06 with spin–orbit coupling isn't set up here for magnets. The change that the coupling makes in r²SCAN+rVV10 would leave a gap of 3.34 eV, but what it does to this partly filled shell there needn't hold in HSE06.", "The remaining notes are on the crystal's structure and ground state.", "The magnetic order is undecided, since the lowest states are too close to rank with confidence."]}, "run_times": {"this_property": ["HSE06 single point with band energies, 2 runs (12 atoms, 18 k-points, bands at 3 k-points, spin-polarised): 3.1 to 4.2 min each on 16 vCPUs (Intel Xeon).", "PBEsol+U single point, 2 runs (12 atoms, 9 k-points, spin-polarised): 19 to 57 s each on 4 vCPUs (Intel Xeon).", "PBEsol+U search for the lowest filling of the orbitals (12 atoms, 9 k-points, spin-polarised, light settings): 43 s on 4 vCPUs (Intel Xeon).", "Together these used 2.1 vCPU-hours."]}}